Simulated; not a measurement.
{"formula": "CsTmCoS3", "space_group": "Cmcm", "property": "phonon spectrum", "method": {"name": "harmonic phonons by finite displacements in r²SCAN+rVV10", "program": "Our DFT code for the forces and phonopy 4.13 for the interpolation, with our own scripts for the force constants and sums", "known_error": "In our tests of r²SCAN on magnetic insulators, mostly with a U, the highest optical frequency at Γ, without any longitudinal shift, was typically 1% from the measured one and at worst 35% (17 crystals), and the entropy, which lacks the spins' part, up to 22% too low (4)."}, "notes": ["The force constants are from frozen waves at 8 distinct wavevectors, on a superlattice that is at least 7 Å across.", "Its magnetic state has less symmetry than its space group, as has any distortion that comes with it, which can split modes, and where it makes two kinds of one named point, the softer is listed.", "The LO–TO splitting is from Born charges and ε∞ found by perturbation theory in our DFT code with PBEsol+U, on the crystal as relaxed in PBEsol+U, with a U of 3.32 eV on Co, so the longitudinal modes and the highest frequency are less sure than the rest.", "The optical frequencies at Γ are without the shift of the longitudinal modes.", "On a superlattice under 10 Å across the displacements may be off by 5% or more, since it has few of the long waves on which they rest.", "The sums over the modes are given whether or not the crystal survives to each temperature, and leave out anharmonicity, thermal expansion and the spins' part.", "The sums also lack the part of the 4f electrons that are held in the core.", "An instability between the calculated wavevectors could be missed, as could a weak one to a uniform strain.", "The Debye temperature is that of a Debye spectrum with the same mean frequency, and can lie far from the usual one, which rests on the sound waves.", "The dispersion's lines are in the reciprocal axes of the conventional cell, and run from Γ up to the wave that doubles the primitive cell. A point with * is interpolated, which is least sure for the lowest branches, and can make a real mode imaginary. At ζ = 0 the longitudinal modes have their shift for that direction. On a superlattice under 10 Å across, a low mode with * can be off by half or more, as one was in our test of HfVGe. The moments make some equivalent directions unlike. Each line is only one of those, and its indices don't say which.", "Wavevectors q are in the reciprocal axes of the conventional cell. After ≡ comes the shortest equivalent one.", "Our tests of these vibrations against measurement had no crystal with a partly filled 4f shell in the core.", "The remaining notes are on the crystal's structure and ground state.", "Tm is calculated as trivalent, with its 4f electrons held in the core, so their moment and levels are left out. Its PAW file is pslibrary's, regenerated with an added f projector that was set by agreement with VASP.", "Tm's empty 4f level may really lie below the conduction band, and narrow the gap.", "Without a U, the gap in r²SCAN+rVV10 of a compound with moments on an open d shell can be several times too narrow.", "r²SCAN+rVV10 can choose the wrong magnetic order, or give one to a crystal that really has none."], "values": {"has_imaginary_modes": false, "highest_frequency_cm-1": 344, "optical_frequencies_at_gamma_cm-1": [43, 49, 54, 60, 60, 64, 66, 88, 98, 104, 108, 113, 116, 125, 130, 201, 204, 213, 218, 224, 248, 249, 262, 263, 267, 279, 280, 282, 312, 314, 322, 332, 337], "highest_longitudinal_frequency_at_gamma_cm-1": 344, "frequencies_at_zone_boundary_cm-1": {"q = (1, 0, 0) ≡ (0, 1, 0)": [26, 32, 37, 43, 51, 51, 53, 64, 65, 73, 79, 93, 106, 107, 113, 115, 125, 131, 201, 204, 215, 218, 224, 249, 249, 264, 266, 270, 279, 280, 282, 312, 314, 332, 334, 336], "q = (0, 0, 1/2)": [27, 27, 35, 35, 49, 49, 61, 61, 81, 81, 82, 82, 103, 103, 111, 111, 139, 139, 202, 202, 222, 222, 236, 236, 258, 258, 266, 266, 281, 281, 312, 312, 314, 314, 342, 342], "q = (1, 0, 1/2) ≡ (0, 1, 1/2)": [36, 36, 48, 48, 53, 53, 61, 61, 65, 65, 86, 86, 101, 101, 111, 111, 136, 136, 202, 202, 222, 222, 234, 234, 255, 255, 269, 269, 281, 281, 311, 311, 314, 314, 339, 339], "q = (1/2, 1/2, 0)": [41, 41, 63, 67, 69, 72, 80, 80, 81, 99, 104, 104, 108, 125, 130, 131, 141, 146, 215, 225, 234, 235, 240, 242, 250, 259, 270, 276, 277, 281, 287, 300, 300, 316, 323, 328], "q = (1/2, 1/2, 1/2)": [41, 41, 66, 66, 71, 71, 80, 80, 94, 94, 103, 103, 113, 113, 134, 134, 144, 144, 219, 219, 236, 236, 239, 239, 255, 255, 267, 267, 285, 285, 298, 298, 302, 302, 327, 327]}, "dispersion_cm-1": {"(ζ, 0, 0)": {"ζ = 0": [0, 0, 0, 43, 49, 54, 60, 60, 64, 66, 88, 98, 104, 108, 116, 121, 125, 130, 201, 213, 218, 224, 244, 248, 249, 262, 263, 267, 279, 282, 306, 311, 314, 322, 332, 337], "ζ = 1/2*": [41, 41, 64, 67, 69, 72, 80, 80, 81, 100, 103, 105, 108, 125, 130, 131, 141, 146, 215, 225, 234, 235, 241, 242, 250, 259, 270, 276, 277, 281, 287, 300, 300, 316, 323, 328], "ζ = 1": [26, 32, 37, 43, 51, 51, 53, 64, 65, 73, 79, 93, 106, 107, 113, 115, 125, 131, 201, 204, 215, 218, 224, 249, 249, 264, 266, 270, 279, 280, 282, 312, 314, 332, 334, 336]}, "(0, ζ, 0)": {"ζ = 0": [0, 0, 0, 43, 49, 54, 60, 60, 64, 66, 96, 98, 108, 110, 113, 116, 125, 131, 201, 204, 213, 218, 224, 249, 259, 262, 267, 267, 279, 280, 282, 311, 314, 332, 333, 337], "ζ = 1/2*": [17, 21, 33, 40, 49, 50, 56, 62, 64, 70, 88, 98, 107, 108, 113, 115, 125, 131, 201, 204, 214, 218, 224, 249, 253, 264, 266, 269, 279, 280, 282, 312, 314, 332, 334, 336], "ζ = 1": [26, 32, 37, 43, 51, 51, 53, 64, 65, 73, 79, 93, 106, 107, 113, 115, 125, 131, 201, 204, 215, 218, 224, 249, 249, 264, 266, 270, 279, 280, 282, 312, 314, 332, 334, 336]}, "(0, 0, ζ)": {"ζ = 0": [0, 0, 0, 45, 49, 54, 60, 60, 64, 66, 88, 98, 104, 108, 113, 116, 130, 144, 201, 204, 218, 224, 229, 248, 249, 262, 263, 267, 280, 282, 308, 311, 314, 322, 337, 344], "ζ = 1/4*": [13, 19, 32, 42, 46, 53, 60, 61, 62, 74, 86, 99, 100, 109, 109, 113, 134, 142, 201, 203, 219, 224, 231, 242, 254, 261, 264, 267, 281, 281, 309, 312, 314, 319, 339, 344], "ζ = 1/2": [27, 27, 35, 35, 49, 49, 61, 61, 81, 81, 82, 82, 103, 103, 111, 111, 139, 139, 202, 202, 222, 222, 236, 236, 258, 258, 266, 266, 281, 281, 312, 312, 314, 314, 342, 342]}}, "density_of_states": {"bin_width_cm-1": 20, "percent_of_modes": [0, 3, 8, 13, 7, 9, 8, 2, 0, 0, 5, 9, 8, 6, 7, 8, 6, 0]}, "mean_frequency_cm-1": 178, "mean_frequency_by_element_cm-1": {"Cs": 61, "Tm": 105, "Co": 177, "S": 241}, "debye_temperature_of_the_mean_frequency_K": 341, "widest_gap_cm-1": 54, "branch_groups": [{"branches": 18, "range_cm-1": [0, 147], "kinetic_energy_percent": {"Cs": 33, "Tm": 30, "Co": 21, "S": 16}}, {"branches": 18, "range_cm-1": [201, 344], "kinetic_energy_percent": {"S": 84, "Co": 12}}], "zero_point_energy_meV_per_atom": 33.1, "vibrational_free_energy_meV_per_atom": {"50 K": 32, "100 K": 27, "200 K": 7, "298 K": -24, "600 K": -162, "1000 K": -403}, "vibrational_entropy_J_per_K_mol_atoms": {"50 K": 5.2, "100 K": 13.1, "200 K": 25.8, "298 K": 34.7, "600 K": 51.4, "1000 K": 64.0}, "isochoric_heat_capacity_J_per_K_mol_atoms": {"50 K": 8.1, "100 K": 15.0, "200 K": 21.2, "298 K": 23.1, "600 K": 24.5, "1000 K": 24.8}, "isochoric_specific_heat_at_298_K_J_per_g_K": 0.303, "mean_on_site_force_constant_N_per_m": {"Cs": 33, "Tm": 143, "Co": 139, "S": 119}, "rms_displacement_along_one_axis_at_298_K_Å": {"Cs": 0.14, "Tm": 0.093, "Co": 0.101, "S": 0.099}, "rms_displacement_along_one_axis_at_0_K_Å": {"Cs": 0.048, "Tm": 0.035, "Co": 0.047, "S": 0.052}, "rms_displacement_by_axis_at_298_K_Å": {"Cs": {"a": 0.121, "b": 0.12, "c": 0.172}, "Tm": {"a": 0.08, "b": 0.111, "c": 0.083}, "Co": {"a": 0.092, "b": 0.116, "c": 0.093}, "S": {"a": 0.094, "b": 0.105, "c": 0.097}}}, "structure": {"cell": {"a": 3.904, "b": 15.266, "c": 10.306}, "sites": [["Cs", "4c", 0, 0.2615, 0.25], ["Tm", "4a", 0, 0, 0], ["Co", "4c", 0, 0.5359, 0.25], ["S", "4c", 0, 0.951, 0.25], ["S", "8f", 0, 0.3862, 0.562]], "relaxed_in": "r²SCAN+rVV10", "starting_structure": "a calculated one from the Materials Project"}, "ground_state": {"method": "r²SCAN+rVV10", "program": "our DFT code", "energy_above_hull_meV_per_atom": 0, "magnetic_order_without_4f_moments": "antiferromagnetic"}, "notes_on_the_results": {"notes": ["The zone's boundary is listed only where a wave doubles the cell. The softest mode there has 54% of its kinetic energy on Tm, 26% on S and 17% on Co, and moves the atoms mostly along c.", "The forces are those of its calculated antiferromagnetic order at 0 K."]}, "run_times": {"this_property": ["Our DFT code, r²SCAN+rVV10 single point, 97 runs (spin-polarised): from 32 s (24 atoms, 48 k-points) to 2.1 min (48 atoms, 24 k-points) on 16 vCPUs, summing to 2.2 h.", "Our DFT code, PBEsol+U single point, 4 runs (24 atoms, spin-polarised): from 17 s (8 k-points, light settings) to 32 s (16 k-points) on 4 vCPUs (AMD EPYC), summing to 1.7 min.", "Our DFT code, PBEsol+U single point (24 atoms, 60 k-points, spin-polarised): 27 s on 16 vCPUs (AMD EPYC).", "Our DFT code, PBEsol+U search for the lowest filling of the orbitals, 2 runs (24 atoms, 4 k-points, spin-polarised, light settings): 16 to 46 s each on 4 vCPUs (AMD EPYC).", "Our DFT code, PBEsol+U relaxation (24 atoms, 16 k-points, spin-polarised, 7 steps): 81 s on 16 vCPUs (AMD EPYC).", "Our DFT code, PBEsol+U single point with band energies, 2 runs (24 atoms, 60 k-points, spin-polarised): 41 s (bands at 22 k-points) and 61 s (bands at 70 k-points) on 16 vCPUs (AMD EPYC).", "Our DFT code, PBEsol+U DFPT permittivity and Born charges with their ground state (24 atoms, 45 k-points, 144-point k-mesh for the field's response in a reduced basis, spin-polarised): 12 min on 16 vCPUs (AMD EPYC).", "phonopy, phonon spectrum and thermal properties from given force constants (12 atoms): 3 s on 4 vCPUs (AMD EPYC).", "phonopy, phonon density of states from given force constants (12 atoms): 2 s on 4 vCPUs (AMD EPYC).", "phonopy, phonon dispersion from given force constants (12 atoms): 2 s on 4 vCPUs (AMD EPYC).", "Together these used 40 vCPU-hours."]}}